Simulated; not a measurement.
{"material": "Ru(0001) on Ta-ended TaN(0001) (tungsten carbide structure)", "family": "metal films on conducting carbides and nitrides", "design": {"metal": "Ru(0001)", "substrate": "theta-TaN(0001):Ta"}, "interface": "Ru(0001) on Ta-ended TaN(0001) (tungsten carbide structure)", "metal_structure": "hcp", "model": "A clean film on a clean face, at 0 K. It is strained to a common cell with at least six of its atoms to a layer, and never to a smaller one or a multiple of that, even where the two lattices match, so it usually meets the face at many different sites. The work of adhesion is the work to part them, or twice the metal's surface energy if that is less. The contact angle follows from it by the Young–Dupré equation.", "method": "r²SCAN+rVV10 with PAW at 450 eV, in the DFT code. The learned potential PET-MAD searched for the face's reconstruction and the film's placing, and DFT relaxed the lowest that it found, with the ceramic's lower half held and the film's outer layers rigid. There is no dipole correction. Each material's crystal and surface energy, and an insulator's band edges, were calculated once beforehand, and aren't among this design's timed runs.", "check_against_measurements": {"summary": "The work of adhesion was compared with published wetting, mostly read at second hand (Samsonov 1980, Xiao 1996, Nicholas 1998, Frage 2002, and others). Nearly all is of liquid drops, whose works were divided by 0.78, the median ratio of the liquids' measured tensions to the calculated surface energies. Only six pairs on these crystals were scored, too few for a verdict. Changes between Ag, Cu, Co and Ni on TiN were 0.89 J/m² off, against 1.68 for predicting none. The one change of substrate was 2.7 J/m² off, against a single doubtful angle for Co on ZrN, so the least change is supported only for a change of metal. On TiN and TiC, Ag, Cu, Co and Sn came out 0.5 to 1.2 J/m² too high. Pairs that reacted in the laboratory or were disputed were left out, though some are allowed here, such as Co on TiC. The angle was not scored, and the height is unchecked. Those six are all on the rock salt structure. Two that were found later, Cu on Mo₂C and Ag on Ti₂SnC, were missed by 0.1 and 0.2 J/m². The second was calculated to wet fully, so its value is just twice silver's surface energy. The other structures are unchecked, as are films of Sb, Bi and compounds.", "properties": {"work of adhesion": {"bar": "missed, with an error in a change of 1.30 J/m² where at most 0.45 was allowed, on 4 independent changes where 8 were needed", "least_change_taken_as_resolved": "1.5 J/m²"}}}, "known_limit": "The work to part is the strained film's, while the metal's surface energy is the unstrained one. The contact angle, the cap on the work of adhesion and any interface energy therefore mix the two, and may be biased where the strain changes the film's area by over 5%, as it does in this cell. The size of that bias wasn't calculated.", "warnings": ["This face's ending names its highest atoms, or an ionic crystal's highest cation, which needn't make up its whole outer plane."], "work_of_adhesion_J_per_m2": 6.11, "work_to_part_J_per_m2": 6.11, "work_to_part_before_sides_relax_J_per_m2": 6.34, "work_to_part_by_PET_MAD_J_per_m2": 6.11, "given_back_as_sides_relax_J_per_m2": {"film": 0.2, "ceramic": 0.03}, "contact_angle_degrees": 28, "metal_surface_energy_J_per_m2": 3.24, "ceramic_surface_energy_mean_of_both_faces_J_per_m2": 4.51, "first_layer_above_highest_ceramic_atom_angstrom": 2.34, "first_layer_to_nearest_ceramic_atom": {"Ru–Ta": {"least_angstrom": 2.54, "mean_angstrom": 2.62, "film_atoms": 9, "film_atoms_near_the_least": 9, "near_means_within_angstrom": 0.35}, "Ru–N": {"least_angstrom": 3.75, "mean_angstrom": 3.95, "film_atoms": 9, "film_atoms_near_the_least": 8, "near_means_within_angstrom": 0.35}}, "in_the_top_angstrom_of_a_cell_of_the_bare_face": "1 Ta", "area_angstrom2": 52.0, "film_principal_strains": [-0.0415, -0.0415], "angle_as_laid_between_film_shortest_in_plane_bond_and_face_shortest_repeat_degrees": 19.1, "k_mesh": [4, 4, 1], "crystals": ["TaN is indexed in P-6m2, with a = 2.930 Å, c = 2.880 Å, as DFT relaxed it. It started from the Crystallography Open Database's entry 1538016, which PET-MAD relaxed first."], "structure_relaxed_by_PET_MAD": {"cell_angstrom": [[-1.465, 7.612, 0.0], [-7.325, 2.537, 0.0], [0.0, 0.0, 26.741]], "elements": ["Ta", "Ta", "Ta", "Ta", "Ta", "Ta", "Ta", "N", "N", "N", "N", "N", "N", "N", "Ta", "Ta", "Ta", "Ta", "Ta", "Ta", "Ta", "N", "N", "N", "N", "N", "N", "N", "Ta", "Ta", "Ta", "Ta", "Ta", "Ta", "Ta", "N", "N", "N", "N", "N", "N", "N", "Ru", "Ru", "Ru", "Ru", "Ru", "Ru", "Ru", "Ru", "Ru", "Ru", "Ru", "Ru", "Ru", "Ru", "Ru", "Ru", "Ru", "Ru", "Ru", "Ru", "Ru", "Ru", "Ru", "Ru", "Ru", "Ru", "Ru", "Ru", "Ru", "Ru", "Ru", "Ru", "Ru", "Ru", "Ru", "Ru"], "positions_angstrom": [[-7.264, 7.573, 12.413], [-4.422, 7.642, 12.41], [-5.853, 5.037, 12.407], [-2.904, 5.087, 12.397], [-4.4, 2.604, 12.406], [-1.455, 2.532, 12.375], [-7.388, 2.503, 12.396], [-2.921, 3.382, 10.926], [-7.322, 5.91, 10.929], [-1.474, 0.852, 10.923], [-5.871, 3.376, 10.929], [-1.46, 5.915, 10.927], [-5.862, 8.47, 10.932], [-4.397, 5.921, 10.941], [-7.324, 7.614, 9.496], [-4.394, 7.613, 9.496], [-5.86, 5.077, 9.496], [-2.93, 5.074, 9.494], [-4.396, 2.538, 9.495], [-1.464, 2.538, 9.486], [-0.0, -0.001, 9.493], [-2.93, 3.383, 8.089], [-7.325, 5.92, 8.089], [-1.465, 0.846, 8.089], [-5.86, 3.383, 8.089], [-1.465, 5.92, 8.089], [-5.86, 8.458, 8.089], [-4.395, 5.92, 8.089], [-7.324, 7.612, 6.539], [-4.395, 7.612, 6.539], [-5.86, 5.074, 6.539], [-2.93, 5.074, 6.539], [-4.394, 2.537, 6.539], [-1.465, 2.537, 6.539], [-7.324, 2.537, 6.539], [-2.929, 3.384, 5.5], [-7.324, 5.921, 5.5], [-1.464, 0.846, 5.5], [-5.859, 3.384, 5.5], [-1.464, 5.921, 5.5], [-5.859, 8.458, 5.5], [-4.394, 5.921, 5.5], [-6.231, 12.096, 14.787], [-3.88, 11.227, 14.607], [-8.72, 13.003, 14.654], [-5.758, 9.46, 14.829], [-3.276, 8.678, 14.646], [-8.119, 10.445, 14.799], [-6.777, 14.594, 14.78], [-4.315, 13.82, 14.762], [-9.261, 15.515, 14.872], [-7.728, 11.844, 16.918], [-5.277, 10.944, 16.913], [-2.845, 10.119, 16.91], [-7.231, 9.279, 16.955], [-4.76, 8.409, 16.931], [-2.331, 7.597, 16.914], [-8.231, 14.352, 16.926], [-5.767, 13.502, 16.917], [-3.362, 12.639, 16.932], [-6.257, 12.091, 19.114], [-3.816, 11.245, 19.114], [-8.699, 12.937, 19.114], [-5.769, 9.554, 19.114], [-3.328, 8.708, 19.114], [-8.211, 10.399, 19.114], [-6.746, 14.628, 19.114], [-4.304, 13.782, 19.114], [-9.187, 15.474, 19.114], [-7.722, 11.809, 21.241], [-5.281, 10.963, 21.241], [-2.839, 10.117, 21.241], [-7.234, 9.272, 21.241], [-4.792, 8.426, 21.241], [-2.351, 7.58, 21.241], [-8.21, 14.346, 21.241], [-5.769, 13.5, 21.241], [-3.328, 12.655, 21.241]]}, "structure_relaxed_by_DFT": {"cell_angstrom": [[-1.465, 7.612, 0.0], [-7.325, 2.537, 0.0], [0.0, 0.0, 26.741]], "elements": ["Ta", "Ta", "Ta", "Ta", "Ta", "Ta", "Ta", "N", "N", "N", "N", "N", "N", "N", "Ta", "Ta", "Ta", "Ta", "Ta", "Ta", "Ta", "N", "N", "N", "N", "N", "N", "N", "Ta", "Ta", "Ta", "Ta", "Ta", "Ta", "Ta", "N", "N", "N", "N", "N", "N", "N", "Ru", "Ru", "Ru", "Ru", "Ru", "Ru", "Ru", "Ru", "Ru", "Ru", "Ru", "Ru", "Ru", "Ru", "Ru", "Ru", "Ru", "Ru", "Ru", "Ru", "Ru", "Ru", "Ru", "Ru", "Ru", "Ru", "Ru", "Ru", "Ru", "Ru", "Ru", "Ru", "Ru", "Ru", "Ru", "Ru"], "positions_angstrom": [[-7.272, 7.58, 12.395], [-4.391, 7.648, 12.39], [-5.873, 5.066, 12.387], [-2.916, 5.059, 12.377], [-4.401, 2.601, 12.386], [-1.459, 2.532, 12.35], [-7.385, 2.519, 12.378], [-2.924, 3.383, 10.904], [-7.322, 5.915, 10.908], [-1.47, 0.851, 10.899], [-5.877, 3.38, 10.925], [-1.457, 5.911, 10.93], [-5.857, 8.473, 10.932], [-4.395, 5.925, 10.937], [-7.323, 7.614, 9.495], [-4.396, 7.612, 9.491], [-5.859, 5.076, 9.491], [-2.93, 5.075, 9.49], [-4.397, 2.538, 9.492], [-1.465, 2.538, 9.48], [0.0, -0.002, 9.49], [-2.93, 3.383, 8.089], [-7.325, 5.92, 8.089], [-1.465, 0.846, 8.089], [-5.86, 3.383, 8.089], [-1.465, 5.92, 8.089], [-5.86, 8.458, 8.089], [-4.395, 5.92, 8.089], [-7.324, 7.612, 6.539], [-4.395, 7.612, 6.539], [-5.86, 5.074, 6.539], [-2.93, 5.074, 6.539], [-4.394, 2.537, 6.539], [-1.465, 2.537, 6.539], [-7.324, 2.537, 6.539], [-2.929, 3.384, 5.5], [-7.324, 5.921, 5.5], [-1.464, 0.846, 5.5], [-5.859, 3.384, 5.5], [-1.464, 5.921, 5.5], [-5.859, 8.458, 5.5], [-4.394, 5.921, 5.5], [-6.218, 12.094, 14.728], [-3.854, 11.231, 14.61], [-8.715, 12.987, 14.657], [-5.762, 9.472, 14.822], [-3.278, 8.691, 14.66], [-8.119, 10.427, 14.793], [-6.77, 14.589, 14.732], [-4.31, 13.82, 14.709], [-9.24, 15.511, 14.872], [-7.721, 11.83, 16.929], [-5.27, 10.957, 16.926], [-2.839, 10.117, 16.932], [-7.226, 9.277, 16.968], [-4.765, 8.418, 16.947], [-2.338, 7.591, 16.928], [-8.216, 14.344, 16.936], [-5.761, 13.501, 16.9], [-3.342, 12.644, 16.951], [-6.255, 12.094, 19.088], [-3.813, 11.248, 19.088], [-8.696, 12.94, 19.088], [-5.766, 9.557, 19.088], [-3.325, 8.711, 19.088], [-8.208, 10.403, 19.088], [-6.743, 14.632, 19.088], [-4.301, 13.786, 19.088], [-9.184, 15.477, 19.088], [-7.719, 11.812, 21.216], [-5.278, 10.966, 21.216], [-2.836, 10.121, 21.216], [-7.231, 9.275, 21.216], [-4.79, 8.429, 21.216], [-2.348, 7.583, 21.216], [-8.208, 14.35, 21.216], [-5.766, 13.504, 21.216], [-3.325, 12.658, 21.216]]}, "run_times": ["search of a film's placings with PET-MAD (78 atoms): 41 s on 16 vCPUs (Intel Xeon).", "r²SCAN+rVV10 relaxation of a slab, 5 runs (36 to 78 atoms): 55 to 635 s each on 16 vCPUs (AMD EPYC, Intel Xeon)."]}